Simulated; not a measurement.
{"formula": "Hf2VIr3", "space_group": "R-3m", "property": "relaxed structure and formation energy", "method": {"name": "r²SCAN", "program": "our DFT code", "known_error": "On alloys and other crystals with few anions or none in our tests, it missed measured formation enthalpies by 0.05 eV per atom and volumes by 1.5% on average. Its competing phases and elements may have used any of our builds. Put on one zero, their energies agreed within 0.13 meV per atom in nine of ten, but about one magnetic run in fifty ended in another state."}, "notes": ["A learned potential took the relaxation's first steps, and DFT finished it. No distortion of lower symmetry was looked for, except any that an order of spins or orbitals brings, so the crystal may be unstable against one.", "The values with spin–orbit coupling rest on a further run, with no atom moved. All the others leave it out. In our tests on six compounds, our DFT code and VASP differed by 0.01 eV per atom on average in the coupling's effect on the formation energy.", "The hull is built from a list of measured and predicted phases of these elements, in the same method. Most of those were relaxed by a learned potential and then loosely by DFT, which in a few left the potential's cell as it was.", "In our tests the cohesive energies of 22 transition metals missed by 0.4 eV per atom on average, and a compound carries its elements' errors in proportion.", "The states at the Fermi level are averaged over about 0.1 eV.", "The formation energy is relative to hcp Hf, bcc V and fcc Ir.", "Our list of phases has no other structure of this formula, so none was compared."], "structure": {"cell": {"a": 5.335, "c": 11.905}, "sites": [["Hf", "6c", 0, 0, 0.3715], ["V", "3a", 0, 0, 0], ["Ir", "9d", 0.5, 0, 0.5]], "relaxed_in": "r²SCAN", "before_relaxation": {"source": "a calculated one, made by putting other elements into a structure from the Materials Project or the Crystallography Open Database and relaxing it with the learned potential PET-OMat", "space_group": "R-3m", "cell": {"a": 5.366, "c": 11.917}, "sites": [["Hf", "6c", 0, 0, 0.3721], ["V", "3a", 0, 0, 0], ["Ir", "9d", 0.5, 0, 0.5]]}}, "values": {"formation_energy_eV_per_atom": -0.867, "energy_above_hull_meV_per_atom": 37, "cohesive_energy_eV_per_atom": 7.33, "band_gap_eV": 0.0, "states_at_fermi_level_per_eV_per_atom": 0.78, "unenhanced_sommerfeld_coefficient_mJ_per_K2_per_mol_of_atoms": 1.84, "density_g_per_cm3": 16.71, "volume_Å3_per_atom": 16.3, "magnetic_order": "none", "formation_energy_with_spin_orbit_eV_per_atom": -0.882, "band_gap_with_spin_orbit_eV": 0.0, "states_at_fermi_level_with_spin_orbit_per_eV_per_atom": 0.78, "dimensions_of_bonding": 3, "is_polar": false, "nearest_neighbours_Å": {"V–Ir": 2.51, "Hf–Ir": 2.88}, "neighbours": {"Hf": "9 Ir (3 at 2.88 and 6 at 3.08 Å), 4 Hf (1 at 3.06 and 3 at 3.21 Å) and 3 V at 3.11 Å", "V": "6 Ir at 2.51 Å and 6 Hf at 3.11 Å [icosahedron]", "Ir": "2 V at 2.51 Å, 4 Ir at 2.67 Å and 6 Hf (2 at 2.88 and 4 at 3.08 Å) [icosahedron]"}, "lowest_mixture_of_other_formulas": [{"formula": "HfIr", "space_group": "Cmcm", "share_of_atoms": 0.667, "formation_energy_eV_per_atom": -1.053, "structure_is_by_analogy": true}, {"formula": "VIr", "space_group": "Cmmm", "share_of_atoms": 0.333, "formation_energy_eV_per_atom": -0.605, "structure_is_from": "the Materials Project"}], "energy_above_that_mixture_meV_per_atom": 37}, "notes_on_the_results": {"notes": ["No lower state came from starting with parallel or opposed spins."]}, "run_times": {"relaxation_and_ground_state": ["Our DFT code, r²SCAN single point, 11 runs: from 4 s (6 atoms, 7×7×7 k-mesh, light settings) to 45 s (12 atoms, 216 k-points, spin-polarised, light settings) on 4 vCPUs, summing to 3.0 min.", "Our DFT code, r²SCAN relaxation (6 atoms, 500 k-points, 5 steps): 14 s on 4 vCPUs (Intel Xeon 6975P-C).", "Our DFT code, r²SCAN single point with band energies (6 atoms, 8×8×8 k-mesh, bands at 247 k-points): 41 s on 4 vCPUs (Intel Xeon Platinum 8488C).", "Our DFT code, r²SCAN single point with density of states (6 atoms, 6×6×6 k-mesh, 12×12×12 k-mesh for the density of states): 23 s on 4 vCPUs (Intel Xeon Platinum 8488C).", "Our DFT code, r²SCAN+SOC single point with density of states (6 atoms, 6×6×6 k-mesh, 12×12×12 k-mesh for the density of states): 53 s on 4 vCPUs (Intel Xeon 6975P-C).", "Together these used 21 vCPU-minutes."]}}